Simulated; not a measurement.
{"formula": "NaFeCrF6", "space_group": "P321", "property": "relaxed structure and formation energy", "method": {"name": "r²SCAN+U (U = 2.5 eV on Fe and 1 eV on Cr)", "program": "dft", "known_error": "On oxides and halides with a U in our tests, it missed measured formation enthalpies by 0.03 eV per atom and volumes by 1% on average. Its competing phases and elements may have used any of our builds. Put on one zero, their energies agreed within 0.13 meV per atom in nine of ten, but about one magnetic run in fifty ended in another state."}, "notes": ["A learned potential took the relaxation's first steps, and DFT finished it. No distortion of lower symmetry was looked for, except any that an order of spins or orbitals brings, so the crystal may be unstable against one.", "The hull is built from a list of measured and predicted phases of these elements, in the same method. Most of those were relaxed by a learned potential and then loosely by DFT, which in a few left the potential's cell as it was.", "The energies of the metals with a U, and of O₂, F₂ and Cl₂, each have a shift that is fitted to measured formation enthalpies.", "In our tests on fluorides of Cr and Co, the method favoured the metal's higher valence by about 0.2 eV per metal atom, which bears on the energy above the hull.", "A label such as Cr1 counts that element's sites, in the structure's order.", "The formation energy is relative to bcc Na, Fe's fitted energy, Cr's fitted energy and F₂'s fitted energy.", "Our list of phases has no other structure of this formula, so none was compared.", "In our tests on five chlorides and bromides, the gap in r²SCAN with a U was up to 1.5 eV too narrow. We have tested no fluoride, whose gap may be several eV too narrow.", "r²SCAN+U can choose the wrong magnetic order, or give one to a crystal that really has none."], "caution": "Some of these results are doubtful; see the notes after them.", "values": {"formation_energy_eV_per_atom": -2.895, "energy_above_hull_meV_per_atom": 1, "band_gap_eV": 2.42, "gap_is_direct": true, "least_direct_gap_eV": 2.42, "density_g_per_cm3": 3.61, "volume_Å3_per_atom": 12.52, "magnetic_order": "ferrimagnetic", "kind_of_order_is_decided_in_this_method": true, "net_moment_μB_per_formula_unit": 5.0, "dimensions_of_bonding": 3, "is_polar": false, "nearest_neighbours_Å": {"Cr–F": 1.92, "Fe–F": 2.06, "Na–F": 2.23}, "neighbours": {"Na": "6 F (2 at 2.23, 2 at 2.25 and 2 at 2.36 Å) [NaF₆ octahedron, angles 70 to 101°]", "Fe": "6 F (2 at 2.06, 2 at 2.10 and 2 at 2.11 Å) [FeF₆ octahedron, angles 74 to 97°]", "Cr1 and Cr2": "6 F at 1.92 Å [CrF₆ octahedron, angles 82 to 93°]", "F1, F2 and F3": "1 Cr at 1.92 Å, 1 Fe at 2.06 to 2.11 Å and 1 Na at 2.23 to 2.36 Å"}, "shortest_distances_of_other_pairs_Å": {"Fe–Cr": 3.13, "Na–Cr": 3.29, "Na–Fe": 3.83}, "lowest_mixture_of_other_formulas": [{"formula": "NaCrF4", "space_group": "P2_1/c", "share_of_atoms": 0.667, "formation_energy_eV_per_atom": -3.074, "structure_is_from": "the Materials Project"}, {"formula": "FeF2", "space_group": "P4_2/mnm", "share_of_atoms": 0.333, "formation_energy_eV_per_atom": -2.537, "structure_is_from": "the Materials Project"}], "energy_above_that_mixture_meV_per_atom": 1}, "structure": {"cell": {"a": 8.948, "c": 4.876}, "sites": [["Na", "3e", 0.3676, 0, 0], ["Fe", "3f", 0.698, 0, 0.5], ["Cr", "1a", 0, 0, 0], ["Cr", "2d", "1/3", "2/3", 0.5038], ["F", "6g", 0.1024, 0.9016, 0.2297], ["F", "6g", 0.1274, 0.5887, 0.29], ["F", "6g", 0.2278, 0.459, 0.7171]], "relaxed_in": "r²SCAN+U (U = 2.5 eV on Fe and 1 eV on Cr)", "before_relaxation": {"source": "a guess, made by putting other elements into another crystal's structure, and relaxing or resizing it with learned potentials", "space_group": "P321", "cell": {"a": 8.858, "c": 4.932}, "sites": [["Na", "3e", 0.3659, 0, 0], ["Fe", "3f", 0.6971, 0, 0.5], ["Cr", "1a", 0, 0, 0], ["Cr", "2d", "1/3", "2/3", 0.4914], ["F", "6g", 0.1019, 0.896, 0.2239], ["F", "6g", 0.127, 0.5946, 0.2786], ["F", "6g", 0.2179, 0.456, 0.6993]]}}, "notes_on_the_results": {"notes": ["Through its 6 F, Na shares an edge with 1 Cr, and corners with 6 Fe and 4 Cr. Through its 6 F, Fe shares edges with 2 Cr, and corners with 6 Na and 2 Cr. Through its 6 F, Cr1 shares edges with 3 Na, and corners with 6 Fe. Through its 6 F, Cr2 shares edges with 3 Fe, and corners with 6 Na.", "Occupations of the d shells' natural orbitals, out of 1 for each spin, with U = 1 eV on Cr and 2.5 eV on Fe: Fe, majority 1.00 × 4, 0.99 and minority 0.99, 0.08, 0.07, 0.03 × 2; Cr1, majority 0.97 × 3, 0.24 × 2 and minority 0.20 × 2, 0.09 × 3; Cr2, majority 0.98 × 2, 0.97, 0.24 × 2 and minority 0.20 × 2, 0.09 × 2, 0.08.", "The electrons with a U may settle in several states, and this is the lowest that a search found in this cell.", "The band gap is direct, at a point near k = (0.37, 0.26, 0.22). Both edges of the gap belong to the minority spin. Here k is in the reciprocal axes of the conventional cell."]}, "run_times": {"relaxation_and_ground_state": ["The learned potential PET-OMat, first guess at the structure, which DFT may not use (27 atoms): 11 s on 4 vCPUs (AMD EPYC).", "r²SCAN+U single point, 13 runs (27 atoms): from 25 s (18 k-points, spin-polarised, light settings) to 96 s (36 k-points, spin-polarised) on 4 vCPUs (Intel Xeon), summing to 13 min.", "r²SCAN+U single point, 14 runs (spin-polarised): from 10 s (54 atoms, 18 k-points, light settings) to 3.2 min (54 atoms, 72 k-points) on 16 vCPUs, summing to 12 min.", "r²SCAN+U search for the lowest filling of the orbitals, 2 runs (27 atoms, 9 k-points, spin-polarised, light settings): 44 s to 14 min each on 4 vCPUs (Intel Xeon).", "r²SCAN+U relaxation (27 atoms, 36 k-points, spin-polarised, 6 steps): 33 s on 16 vCPUs (Intel Xeon).", "r²SCAN+U single point with band energies, 2 runs (27 atoms, 144 k-points, spin-polarised): 40 s (bands at 25 k-points) and 78 s (bands at 57 k-points) on 16 vCPUs (Intel Xeon).", "Together these used 5.6 vCPU-hours."]}}